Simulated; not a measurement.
{"formula": "Dy5V2O12", "space_group": "P-1", "property": "band gap", "method": {"name": "HSE06, without phonons or spin–orbit coupling", "program": "our DFT code", "known_error": "In our tests on seven magnetic oxides of Ti or V, HSE06's gap was 0.9 to 2.2 eV wider than the measured one."}, "notes": ["Whether the gap is direct is judged in the zone of the magnetic cell, which is twice as large as the crystal's primitive cell and folds its bands.", "Real 4f levels can lie within the gap, and absorb light below it.", "HSE06 can hold up moments and open a false gap in a compound that is really a metal, as many with one d electron or a mixed valence are.", "The remaining notes are on the crystal's structure and ground state.", "Dy is calculated as trivalent, with its 4f electrons held in the core, so their moment and levels are left out. Its PAW file is pslibrary's, regenerated with an added f projector that was set by agreement with VASP.", "r²SCAN+U can choose the wrong magnetic order, or give one to a crystal that really has none.", "A U can give moments to a compound with one d electron that really has none, as it does the metal SrVO₃, and VO₂, whose ions really pair."], "caution": "The crystal's structure or ground state is in some doubt; see the notes after the results.", "structure": {"cell": {"a": 5.75, "b": 6.692, "c": 7.257, "alpha": 105.64, "beta": 90.26, "gamma": 115.28}, "sites": [["Dy", "1a", 0, 0, 0], ["Dy", "2i", 0.3073, 0.619, 0.6691], ["Dy", "2i", 0.3079, 0.6123, 0.1416], ["V", "2i", 0.233, 0.0003, 0.4786], ["O", "2i", 0.0035, 0.0019, 0.685], ["O", "2i", 0.0952, 0.6909, 0.9219], ["O", "2i", 0.1014, 0.685, 0.4244], ["O", "2i", 0.4047, 0.3069, 0.076], ["O", "2i", 0.416, 0.3164, 0.5802], ["O", "2i", 0.4865, 0.0002, 0.3182]], "relaxed_in": "r²SCAN+U (U = 1 eV on V)", "starting_structure": "a calculated one from the Alexandria database"}, "values": {"band_gap_eV": 1.77, "gap_type": "direct", "least_direct_gap_eV": 1.77, "sizes_of_the_largest_moments_within_atomic_spheres_μB": {"V": 0.4}}, "ground_state": {"method": "r²SCAN+U", "program": "our DFT code", "energy_above_hull_meV_per_atom": 8, "band_gap_eV": 1.05, "magnetic_order_without_4f_moments": "antiferromagnetic"}, "notes_on_the_results": {"notes": ["The remaining notes are on the crystal's structure and ground state.", "The crystal's relaxation began in space group C2/m with 19 atoms in the primitive cell, and didn't keep that symmetry.", "The pattern of the opposed spins is in doubt, since the order that was lowest in rougher runs seems to lack a change of structure by which the ground state gained."]}, "run_times": {"this_property": ["Our DFT code, HSE06 single point with band energies (38 atoms, 18 k-points, bands at 8 k-points, spin-polarised): 18 min on 16 vCPUs (AMD EPYC 9R45)."]}}